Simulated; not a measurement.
{"formula": "Fe4TeSe3", "space_group": "Amm2", "property": "effective masses", "method": {"name": "r²SCAN+rVV10 without spin–orbit coupling or phonons, as the bare bands' conductivity masses, averaged over each edge's carriers at 300 K", "program": "The DFT code and BoltzTraP2 26.3.1", "known_error": "We have no test on magnets or on bands as narrow as its electrons', whose masses depend strongly on the functional, and whose real carriers often hop as small polarons."}, "notes": ["The layers lie in the ab plane.", "A carrier's mass is the harmonic mean over directions.", "The distance to the next band is the least at one k-point, among the states within 0.1 eV of the edge.", "The masses are averaged over magnetic domains.", "The moments are held in their order, which a real crystal may have lost at 300 K. Another order, even of nearly the same energy, can halve or double a heavy mass.", "The remaining notes are on the crystal's structure and ground state.", "In square sheets of Fe in tetrahedra, r²SCAN gives moments that are too large, and often a gap. Real crystals with such sheets are mostly metals, with smaller moments or, as in FeSe and LiFeAs, no magnetic order.", "r²SCAN+rVV10 can choose the wrong magnetic order, or give one to a crystal that really has none."], "caution": "Some of these results are doubtful; see the notes after them.", "structure": {"cell": {"a": 3.939, "b": 7.865, "c": 11.464}, "sites": [["Fe", "2a", 0, 0, -0.0022], ["Fe", "2a", 0, 0, 0.5], ["Fe", "4e", 0.5, 0.2519, 0.4993], ["Te", "2b", 0.5, 0, 0.3523], ["Se", "2b", 0.5, 0, 0.8735], ["Se", "4d", 0, 0.2496, 0.6232]], "relaxed_in": "r²SCAN+rVV10", "starting_structure": "a calculated one from the Materials Project"}, "values": {"electron_mass_mₑ": 3.3, "electron_masses_by_direction_mₑ": {"along a": 2.3, "along b": 2.4, "along c": 15}, "electron_mass_within_layers_mₑ": 2.4, "electron_density_of_states_mass_mₑ": 5.4, "effective_density_of_conduction_states_at_300_K_per_cm3": 3.2e+20, "distance_to_the_next_conduction_band_of_its_spin_eV": 0.01, "hole_mass_mₑ": 1.7, "hole_masses_by_direction_mₑ": {"along b": 1.1, "along a": 1.2, "along c": 40}, "hole_mass_within_layers_mₑ": 1.2, "hole_density_of_states_mass_mₑ": 3.2, "effective_density_of_valence_states_at_300_K_per_cm3": 1.4e+20, "distance_to_the_next_valence_band_of_its_spin_eV": 0.25}, "ground_state": {"method": "r²SCAN+rVV10", "program": "dft", "energy_above_hull_meV_per_atom": 3, "magnetic_order": "antiferromagnetic"}, "notes_on_the_results": {"notes": ["The gap of these bands, 0.59 eV, is well under HSE06's, 1.44, but HSE06 can overstate the gaps of such compounds, so either may be the nearer.", "The real crystal may be a metal, without these band edges.", "The magnetic cell is twice as large as the crystal's primitive cell. That folds the bands, so the next band can be the same one, brought from another wavevector.", "The remaining notes are on the crystal's structure and ground state.", "In its magnetic order, a distortion strains the crystal by up to 2.8% and shifts atoms by up to 0.02 Å, which is averaged out in the structure that is given."]}, "run_times": {"this_property": ["r²SCAN+rVV10 single point with band energies, 6 runs (16 atoms, 128 k-points, spin-polarised): from 26 s (bands at 1 k-point) to 3.6 min (bands at 320 k-points) on 16 vCPUs (AMD EPYC), summing to 12 min.", "BoltzTraP2, band interpolation and Boltzmann transport (16 atoms, 16 bands, 554 irreducible k-points): 10 s on 4 vCPUs (AMD EPYC).", "Together these used 3.2 vCPU-hours."]}}